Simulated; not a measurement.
{"formula": "Mn23B2C4", "space_group": "Imm2", "property": "electric field gradients and quadrupole couplings", "method": {"name": "r²SCAN", "program": "dft", "known_error": "In our tests on 74 crystals, none a known magnet or with a U, 83 quadrupole couplings lay typically 10% from the measured ones, but small ones can be far off, and in four salts with nearly degenerate d orbitals Fe's Mössbauer splittings were mostly 1.6 to 3 times too large."}, "notes": ["The gradients are for atoms at rest. Vzz is the tensor's principal value of largest size. A coupling is the size of eQVzz/h, for the isotope's tabulated quadrupole moment Q (Stone, IAEA, INDC(NDS)-0833, 2021). A site's number counts its element's sites in the structure's order.", "The remaining notes are on the crystal's structure and ground state.", "r²SCAN can give a metal moments that are too large, or that the real one lacks, and can choose the wrong order.", "r²SCAN's large moments on Mn made several metals' volumes over 5% too large in our tests."], "caution": "Some of these results are doubtful; see the notes after them.", "values": {"sites": {"Mn1": {"Vzz_1e21_V_per_m2": -1.64, "asymmetry": 0.57, "isotope": "55Mn", "quadrupole_coupling_size_MHz": 13.1, "highest_NQR_line_MHz": 3.72}, "Mn2": {"Vzz_1e21_V_per_m2": -5.35, "asymmetry": 0.19, "isotope": "55Mn", "quadrupole_coupling_size_MHz": 42.7, "highest_NQR_line_MHz": 12.7}, "Mn3": {"Vzz_1e21_V_per_m2": -0.38, "asymmetry": 0.27, "isotope": "55Mn", "quadrupole_coupling_size_MHz": 3.01, "highest_NQR_line_MHz": 0.889}, "Mn4": {"Vzz_1e21_V_per_m2": 3.52, "asymmetry": 0.84, "isotope": "55Mn", "quadrupole_coupling_size_MHz": 28.1, "highest_NQR_line_MHz": 7.63}, "Mn5": {"Vzz_1e21_V_per_m2": -0.78, "asymmetry": 0.32, "isotope": "55Mn", "quadrupole_coupling_size_MHz": 6.25, "highest_NQR_line_MHz": 1.84}, "Mn6": {"Vzz_1e21_V_per_m2": 4.62, "asymmetry": 0.26, "isotope": "55Mn", "quadrupole_coupling_size_MHz": 36.9, "highest_NQR_line_MHz": 10.9}, "Mn7": {"Vzz_1e21_V_per_m2": 4.89, "asymmetry": 0.25, "isotope": "55Mn", "quadrupole_coupling_size_MHz": 39.0, "highest_NQR_line_MHz": 11.6}, "Mn8": {"Vzz_1e21_V_per_m2": -3.4, "asymmetry": 0.46, "isotope": "55Mn", "quadrupole_coupling_size_MHz": 27.1, "highest_NQR_line_MHz": 7.83}, "Mn9": {"Vzz_1e21_V_per_m2": 3.07, "asymmetry": 0.24, "isotope": "55Mn", "quadrupole_coupling_size_MHz": 24.5, "highest_NQR_line_MHz": 7.27}, "Mn10": {"Vzz_1e21_V_per_m2": 4.53, "asymmetry": 0.51, "isotope": "55Mn", "quadrupole_coupling_size_MHz": 36.2, "highest_NQR_line_MHz": 10.4}, "B": {"Vzz_1e21_V_per_m2": 0.45, "asymmetry": 0.25, "Vzz_axis": "at 72° to its shortest bond (to Mn)", "isotope": "11B", "quadrupole_coupling_size_MHz": 0.443, "highest_NQR_line_MHz": 0.224}, "C1": {"Vzz_1e21_V_per_m2": 0.59, "asymmetry": 0.77}, "C2": {"Vzz_1e21_V_per_m2": -0.54, "asymmetry": 0.61}}}, "structure": {"cell": {"a": 7.639, "b": 10.823, "c": 7.556}, "sites": [["Mn", "2a", 0, 0, 0], ["Mn", "2a", 0, 0, 0.3098], ["Mn", "2a", 0, 0, 0.6476], ["Mn", "4c", 0.3344, 0, 0.6743], ["Mn", "4d", 0, 0.2451, 0.1646], ["Mn", "4d", 0, 0.3824, 0.9049], ["Mn", "4d", 0, 0.383, 0.4285], ["Mn", "8e", 0.169, 0.1735, 0.4929], ["Mn", "8e", 0.17, 0.1687, 0.8312], ["Mn", "8e", 0.2294, 0.3825, 0.6631], ["B", "4c", 0.2702, 0, 0.39], ["C", "4c", 0.2801, 0, 0.9534], ["C", "4d", 0, 0.2807, 0.6658]], "relaxed_in": "r²SCAN", "starting_structure": "a calculated one from the Materials Project"}, "ground_state": {"method": "r²SCAN", "program": "dft", "energy_above_hull_meV_per_atom": 78, "magnetic_order": "ferrimagnetic", "kind_of_order_is_decided_in_this_method": false}, "notes_on_the_results": {"notes": ["By Löwdin's projections, B's p orbital along the axis of Vzz holds 1.01 electrons, and the two across it 1.04 each on average. These counts move charge from anions to cations, so they compare only between sites with like neighbours, and to about 0.03 electron. In our tests an imbalance of under 0.2 electron followed the gradient poorly.", "At Mn1, Mn2, Mn3, Mn4, Mn5, Mn6, Mn7, Mn8, Mn9, Mn10, C1 and C2, a coarser mesh of k-points may change the gradient by up to a quarter, or by 0.04 × 10²¹ V/m² where it is small.", "The gradients are those of the magnetic state, whose order, uneven filling of the orbitals or slight distortion can give a site a gradient or an asymmetry that the structure's symmetry forbids. Where it makes a site's atoms differ, the largest is given. Vzz runs from −0.78 to +0.48 at Mn5, from +4.46 to +4.62 at Mn6, from +3.69 to +4.89 at Mn7, from −3.40 to −3.22 at Mn8, from −2.10 to +3.07 at Mn9 and from −0.54 to +0.47 at C2. An NQR line leaves out the hyperfine field of that order, which would split it.", "Where the asymmetry is near 1, Vzz's sign and axis say little.", "The remaining notes are on the crystal's structure and ground state.", "The magnetic order is undecided, since the lowest states are too close to rank with confidence.", "In its magnetic order, a distortion strains the crystal by up to 0.3% and shifts atoms by up to 0.09 Å, which is averaged out in the structure that is given."]}, "run_times": {"this_property": ["r²SCAN single point with electric field gradients, 2 runs (29 atoms, spin-polarised): 3.2 min (192 k-points) and 6.8 min (7×7×7 k-mesh) on 16 vCPUs (AMD EPYC).", "r²SCAN single point (29 atoms, 300 k-points, spin-polarised): 11 min on 16 vCPUs (Intel Xeon).", "Together these used 5.7 vCPU-hours."]}}